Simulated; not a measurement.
{"fragment": "CH3CH2C", "formula": "C3H5", "face": "NiSi(111)", "about": "Part of a network of reactions for the thermal atomic layer deposition of NiSi on itself. The slab was cut from the crystal at rev-vdW-DF2's lattice (a = 5.156, b = 3.364, c = 5.600 Å), and is 8.2 Å thick, with its lowest 57% of atoms held and Ni and Si outermost. In rev-vdW-DF2 it had the lowest surface energy, by only 1 to 3%, of 39 endings of 9 low-index faces that aren't polar, each in its smallest cell, at chemical potentials midway between those of the film's equilibria with its two neighbouring solids. In rev-vdW-DF2's tests of this slab with Cl, CO and an adatom, a finer k-mesh than the energies' moved an energy of adsorption by up to 0.01 eV (0.8%), a wider cell (where the site was the same) by 0.009 eV (0.7%), and more held layers by 0.03 eV (2.3%), where the percentages are of those energies' mean size.", "method": "Plane-wave PAW DFT. rev-vdW-DF2 made the structures and vibrations, from starts that learned potentials proposed, and r²SCAN+rVV10, optB88-vdW and RPBE are single points on those structures. optB88-vdW is close kin to rev-vdW-DF2, so their agreement shows little, and RPBE has no dispersion, so it binds large fragments too weakly. A star marks what is adsorbed. Each fragment is alone in its cell on a clean face, where a film that grows is crowded and rough. Energies are electronic, with no zero-point energy unless they say so. The slab is Ni42Si48, with its lowest 51 atoms held, in a cell of 1.16 nm² by 25 Å, with a dipole correction. Its k-mesh is 2×2 shifted for structures and 3×3 shifted for energies, which are extrapolated from a Gaussian smearing of 0.2 eV. Each energy had a search for lower electronic states. rev-vdW-DF2's also tested for a magnet, and the other methods have spin only where it found one. Free molecules and solids were relaxed in rev-vdW-DF2 too, in cells and meshes of their own, and each method has one cutoff for them and the slab. Atoms count as bonded within 1.22 times the sum of their covalent radii plus 0.1 Å, and hollows of different stacking aren't told apart. Wavenumbers are with the slab held still, so by the reduced mass the stretch of a bond to one of its atoms is too low, by up to about half where that atom is much the lighter.", "search": "The learned potential PET-MAD relaxed 112 starts, which were made by docking it at random sites. It then tried 64 changes to the lowest. Another learned potential relaxed 144 more starts. DFT relaxed 4 of the proposed structures.", "known_errors": ["Against 9 binding energies of H, O and small molecules on Ru, Rh and Ir, derived from measurements, the mean absolute error was 0.33 eV (29% of the mean size) in rev-vdW-DF2, 0.49 (43%) in r²SCAN+rVV10, 0.33 (29%) in optB88-vdW and 0.29 (25%) in RPBE. In rev-vdW-DF2, all of them were too strong. RPBE's error is mostly that of NH₃ and two alkanes, which it binds too weakly or not at all. In rev-vdW-DF2, 7 differences between them of over 0.2 eV (0.61 on average) were 25% off, and 100% had the right sign. So rev-vdW-DF2 missed our pass mark (0.2 eV and 25%, with differences under 50% off and 85% right in sign). Trends between faces are barely tested. No measured case had a halogen, a precursor or a large ligand, or was on Mo or a compound.", "A random 75 early fragments were searched again, about three times as hard and from another seed. In rev-vdW-DF2 that found a state over 0.1 eV lower (3% of a mean formation energy) in 6 of them, by at most 0.8 eV. The larger ones among them had had about 50 to 65 starts on PET-MAD, where later ones have 112."], "first_starts_that_became_something_else_on_PET-MAD": {"CH3CHCH*": 1, "CH3CCH* + H*": 1}, "formation_energy_eV": {"reaction": "3 CH4(g) → CH3CH2C* + 3.5 H2(g)", "rev-vdW-DF2": 2.07, "r²SCAN+rVV10": 2.26, "optB88-vdW": 2.07, "RPBE": 3.04, "range": "0.97 eV, 41% of their mean size (0.19 eV without RPBE)", "signs": "agree"}, "in_rev-vdW-DF2": {"bonded": "C to 3 Si", "bonds_to_the_slab_Å": {"C1–Si(s)": [1.98, 2.0, 2.0]}, "own_bonds_Å": {"C1–C2": 1.53, "C2–H3": 1.11, "C2–H4": 1.1, "C2–C5": 1.53, "C5–H6": 1.1, "C5–H7": 1.1, "C5–H8": 1.1}, "bader_charge_e": -1.6, "bader_charges_e": {"C1": -1.67, "C2": 0.07, "H3": -0.0, "H4": 0.0, "C5": 0.02, "H6": 0.0, "H7": -0.01, "H8": -0.01}, "work_function_eV": {"clean": 4.92, "with_it": 4.62}, "largest_move_of_a_slab_atom_Å": 0.23, "wavenumbers_cm-1": "61 103 133 219 255 359 406 518 761 890 1036 1047 1060 1245 1287 1357 1417 1439 1440 2895 2921 2938 2986 3008", "poses_and_their_eV_above_it_on_the_structures_mesh": [["C to 3 Si", 0.0], ["C to 3 Si", 0.03], ["C to 1 Ni and 2 Si", 0.22]], "structure_Å": "C1 0.00 0.00 0.54; C2 -0.14 -0.10 2.06; H3 0.09 -1.14 2.37; H4 -1.19 0.08 2.34; C5 0.77 0.86 2.83; H6 0.64 0.74 3.92; H7 0.53 1.91 2.58; H8 1.83 0.69 2.59; Si(s) -1.04 -1.34 -0.52; Si(s) 0.19 1.80 -0.33; Si(s) 1.75 -0.45 -0.28"}, "run_times": ["a search for a fragment's poses with the learned potential PET-MAD (98 atoms): 420 s on 16 vCPUs (Intel Xeon).", "relaxations with a learned potential, and not DFT (98 atoms): 25 s on one shared H100.", "rev-vdW-DF2 relaxation of a slab, 5 runs (90 to 98 atoms): 40 to 182 s each on 16 vCPUs (AMD EPYC).", "rev-vdW-DF2 single point on a slab, with a search for lower electronic states, 3 runs (90 to 98 atoms): 27 to 428 s each on 16 vCPUs (AMD EPYC).", "r²SCAN+rVV10 single point on a slab, with a search for lower electronic states, 2 runs (90 to 98 atoms): 126 to 198 s each on 16 vCPUs (AMD EPYC).", "optB88-vdW single point on a slab, with a search for lower electronic states, 2 runs (90 to 98 atoms): 44 to 80 s each on 16 vCPUs (AMD EPYC).", "RPBE single point on a slab, with a search for lower electronic states, 2 runs (90 to 98 atoms): 29 to 57 s each on 16 vCPUs (AMD EPYC).", "rev-vdW-DF2 force constants of an adsorbate by finite differences in the DFT code, 2 runs (98 atoms): 555 to 560 s each on 16 vCPUs (AMD EPYC)."]}